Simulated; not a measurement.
{"formula": "BeInAlS4", "space_group": "I-4", "property": "relaxed structure and formation energy", "method": {"name": "r²SCAN", "program": "dft", "known_error": "On compounds other than oxides and halides in our tests, it missed measured formation enthalpies by 0.06 eV per atom and volumes by 1.6% on average. Its competing phases and elements may have used any of our builds. Put on one zero, their energies agreed within 0.13 meV per atom in nine of ten, but about one magnetic run in fifty ended in another state."}, "notes": ["A learned potential took the relaxation's first steps, and DFT finished it. No distortion of lower symmetry was looked for, except any that an order of spins or orbitals brings, so the crystal may be unstable against one.", "The hull is built from a list of measured and predicted phases of these elements, in the same method. Most of those were relaxed by a learned potential and then loosely by DFT, which in a few left the potential's cell as it was.", "Our list of phases has no other structure of this formula, so none was compared.", "The gap in r²SCAN is typically 20 to 30% too narrow, by our tests."], "structure": {"cell": {"a": 5.403, "c": 10.062}, "sites": [["Be", "2a", 0, 0, 0], ["In", "2c", 0, 0.5, 0.25], ["Al", "2d", 0, 0.5, 0.75], ["S", "8g", 0.2174, 0.252, 0.8886]], "relaxed_in": "r²SCAN", "before_relaxation": {"source": "a calculated one from the Alexandria database", "space_group": "I-4", "cell": {"a": 5.436, "c": 10.112}, "sites": [["Be", "2a", 0, 0, 0], ["In", "2c", 0, 0.5, 0.25], ["Al", "2d", 0, 0.5, 0.75], ["S", "8g", 0.2164, 0.252, 0.8895]]}}, "values": {"formation_energy_eV_per_atom": -1.066, "energy_above_hull_meV_per_atom": 9, "cohesive_energy_eV_per_atom": 4.15, "band_gap_eV": 2.83, "gap_is_direct": false, "least_direct_gap_eV": 2.85, "density_g_per_cm3": 3.15, "volume_Å3_per_atom": 20.98, "magnetic_order": "none", "dimensions_of_bonding": 3, "is_polar": false, "nearest_neighbours_Å": {"Be–S": 2.12, "Al–S": 2.26, "In–S": 2.48}, "neighbours": {"Be": "4 S at 2.12 Å [BeS₄ tetrahedron, angles 106 to 116°]", "In": "4 S at 2.48 Å [InS₄ tetrahedron]", "Al": "4 S at 2.26 Å [AlS₄ tetrahedron, angles 104 to 112°]", "S": "1 Be at 2.12 Å, 1 Al at 2.26 Å and 1 In at 2.48 Å"}, "shortest_distances_of_other_pairs_Å": {"Be–In": 3.69, "Be–Al": 3.69, "In–Al": 3.82}, "lowest_mixture_of_other_formulas": [{"formula": "InAlS3", "space_group": "P6_1", "share_of_atoms": 0.714, "formation_energy_eV_per_atom": -1.016, "structure_is_from": "the Materials Project"}, {"formula": "BeS", "space_group": "F-43m", "share_of_atoms": 0.286, "formation_energy_eV_per_atom": -1.222, "structure_is_from": "the Materials Project"}], "energy_above_that_mixture_meV_per_atom": 9}, "notes_on_the_results": {"notes": ["Through its 4 S, Be shares corners with 4 In and 4 Al. Through its 4 S, In shares corners with 4 Be and 4 Al. Through its 4 S, Al shares corners with 4 Be and 4 In.", "The formation energy is relative to hcp Be, tetragonal In, fcc Al and orthorhombic S₈.", "No moments survive from a start with parallel spins.", "The band gap is indirect, from a point near k = (0.17, 0.5, 0) to Γ. The least direct gap lies at Γ. Here k is in the reciprocal axes of the conventional cell."]}, "run_times": {"relaxation_and_ground_state": ["The learned potential PET-MAD, first guess at the structure, which DFT may not use (7 atoms): 13 s on 4 vCPUs (Intel Xeon).", "r²SCAN single point, 2 runs (7 atoms): 5 s (75 k-points, spin-polarised) and 8 s (245 k-points) on 4 vCPUs.", "r²SCAN relaxation (7 atoms, 75 k-points, 4 steps): 6 s on 4 vCPUs (AMD EPYC).", "r²SCAN single point with band energies, 2 runs (7 atoms, 75 k-points): 4 s (bands at 38 k-points) and 6 s (bands at 80 k-points) on 4 vCPUs (AMD EPYC).", "Together these used 2.8 vCPU-minutes."]}}